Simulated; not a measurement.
{"formula": "LaScO3", "space_group": "Pnma", "property": "surface energy and band edges", "of": {"face": "(0 1 0)", "termination": "half a plane of LaO, with O at 1.60 Å beneath it as cut"}, "method": {"name": "r²SCAN on a slab, with HSE06 for the band edges that are marked so", "program": "dft", "known_error": "In our tests on ten faces, ionisation energies were on average 0.4 eV off in HSE06 and 0.8 in r²SCAN, and up to 1.1 and 1.7 too low (MgO), and seven faces' affinities 0.3 and 0.4 eV off on average, and up to 0.9 and 1.2; the surface energy is untested."}, "notes": ["The band edges are the crystal's own, and leave out the face's states in the gap.", "The cut leaves half of one plane on each side, and a face that ends in a whole plane can have very different values.", "The cut breaks 24.3 La–O (2.42 to 2.89 Å) and 6.1 Sc–O (2.11 Å) bonds per nm², for the two new faces together.", "The slab is bare and stoichiometric. A learned potential (PET-OMat) chose its cut and starting positions, from which r²SCAN relaxed it, with its middle held. A reconstruction may have been missed.", "The remaining notes are on the crystal's structure and ground state.", "The gap in r²SCAN is typically 20 to 30% too narrow, by our tests."], "caution": "Some of these results are doubtful; see the notes after them.", "structure": {"cell": {"a": 5.795, "b": 8.097, "c": 5.678}, "sites": [["La", "4c", 0.0439, 0.25, 0.4891], ["Sc", "4a", 0, 0, 0], ["O", "4c", 0.4678, 0.25, 0.5979], ["O", "8d", 0.2041, 0.5521, 0.7042]], "relaxed_in": "r²SCAN", "starting_structure": "a measured one from the Crystallography Open Database", "slab": {"atoms": 60, "thickness_A": 24.3, "surface_cell": {"a": 5.68, "b": 5.8, "gamma": 90.0}}}, "values": {"surface_energy_J_per_m2": 1.91, "ionisation_energy_eV": 4.57, "electron_affinity_eV": 0.08, "ionisation_energy_hse06_eV": 5.22, "electron_affinity_hse06_eV": -0.63, "gap_at_face_eV": 3.42, "filled_surface_states_above_valence_top_eV": 0.23, "empty_surface_states_below_conduction_bottom_eV": 0.85, "tensile_surface_stress_averaged_over_directions_N_per_m": 0.1, "outer_atoms_move_out_from_slab_middle_A": {"La": -0.24, "O": -0.03}}, "ground_state": {"method": "r²SCAN", "program": "dft", "energy_above_hull_meV_per_atom": 0, "magnetic_order": "none"}, "notes_on_the_results": {"notes": ["Another cut of this face, which the learned potential puts about as low or lower, wasn't calculated to the end or failed a check."]}, "run_times": {"this_property": ["The learned potential PET-OMat, first guess at the structure, which DFT may not use (20 atoms): 7 s on 4 vCPUs (AMD EPYC).", "The learned potential PET-OMat, screening and relaxations of candidate slabs, 4 runs (at most 128 atoms): from 60 s (1 face) to 8.3 min (13 faces) on 16 vCPUs (AMD EPYC), summing to 12 min.", "r²SCAN relaxation in a fixed cell, 6 runs (cell with vacuum): from 55 s (40 atoms, 6 k-points, 6 steps) to 4.3 min (40 atoms, 9 k-points, 9 steps) on 16 vCPUs, summing to 14 min.", "r²SCAN single point, 8 runs: from 7 s (20 atoms, 60 k-points) to 52 s (40 atoms, 12 k-points, cell with vacuum) on 4 vCPUs (AMD EPYC), summing to 3.9 min.", "r²SCAN single point, 7 runs: from 21 s (20 atoms, 900 k-points) to 10 min (60 atoms, 100 k-points, cell with vacuum) on 16 vCPUs, summing to 15 min.", "r²SCAN single point with band energies, 3 runs (60 atoms, cell with vacuum): from 2.1 min (16 k-points, bands at 28 k-points) to 4.2 min (12 k-points, bands at 22 k-points) on 16 vCPUs, summing to 10 min.", "r²SCAN single point with band energies, 2 runs (20 atoms, bands at 1 k-point): 6 s (24 k-points) and 6 s (36 k-points) on 4 vCPUs (AMD EPYC).", "HSE06 single point with band energies (20 atoms, 24 k-points, bands at 4 k-points): 1.7 min on 16 vCPUs (Intel Xeon).", "HSE06 single point, 3 runs (40 atoms, cell with vacuum): from 6.4 min (6 k-points) to 24 min (9 k-points) on 16 vCPUs, summing to 41 min.", "Together these used 26 vCPU-hours.", "These runs were for 4 cuts of its faces together."]}}